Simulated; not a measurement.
{"fragment": "H2O", "formula": "H2O", "face": "Mo(110)", "about": "Part of a network of reactions for the thermal atomic layer deposition of Mo on itself. The slab was cut from the crystal at rev-vdW-DF2's lattice (a = 3.149 Å), and is 6.7 Å thick, with its lowest 50% of atoms held. In rev-vdW-DF2's tests of this slab with Cl, CO and an adatom, a finer k-mesh than the energies' moved an energy of adsorption by up to 0.03 eV (1.5%), a wider cell (where the site was the same) by 0.02 eV (0.8%), and more held layers by 0.02 eV (0.9%), where the percentages are of those energies' mean size. ", "method": "Plane-wave PAW DFT. rev-vdW-DF2 made the structures and vibrations, from starts that learned potentials proposed, and r²SCAN+rVV10, optB88-vdW and RPBE are single points on those structures. optB88-vdW is close kin to rev-vdW-DF2, so their agreement shows little, and RPBE has no dispersion, so it binds large fragments too weakly. A star marks what is adsorbed. Each fragment is alone in its cell on a clean face, where a film that grows is crowded and rough. Energies are electronic, with no zero-point energy unless they say so. The slab is Mo64, with its lowest 32 atoms held, in a cell of 1.12 nm² by 22.5 Å, with a dipole correction. Its k-mesh is 2×2 shifted for structures and 3×3 for energies, which are extrapolated from a Gaussian smearing of 0.2 eV. Each energy had a search for lower electronic states. rev-vdW-DF2's also tested for a magnet, and the other methods have spin only where it found one. Free molecules and solids were relaxed in rev-vdW-DF2 too, in cells and meshes of their own, and each method has one cutoff for them and the slab. Atoms count as bonded within 1.22 times the sum of their covalent radii plus 0.1 Å, and hollows of different stacking aren't told apart. Wavenumbers are with the slab held still, so by the reduced mass the stretch of a bond to one of its atoms is too low, by up to about half where that atom is much the lighter.", "search": "The learned potential PET-MAD relaxed 32 starts, which were made by docking it at random sites. It then tried 16 changes to the lowest. Another learned potential relaxed 48 more starts. DFT relaxed 3 of the proposed structures.", "known_errors": ["Against 9 binding energies of H, O and small molecules on Ru, Rh and Ir, derived from measurements, the mean absolute error was 0.33 eV (29% of the mean size) in rev-vdW-DF2, 0.49 (43%) in r²SCAN+rVV10, 0.33 (29%) in optB88-vdW and 0.29 (25%) in RPBE. In rev-vdW-DF2, all of them were too strong. RPBE's error is mostly that of NH₃ and two alkanes, which it binds too weakly or not at all. In rev-vdW-DF2, 7 differences between them of over 0.2 eV (0.61 on average) were 25% off, and 100% had the right sign. So rev-vdW-DF2 missed our pass mark (0.2 eV and 25%, with differences under 50% off and 85% right in sign). Trends between faces are barely tested. No measured case had a halogen, a precursor or a large ligand, or was on Mo or a compound.", "A random 75 early fragments were searched again, about three times as hard and from another seed. In rev-vdW-DF2 that found a state over 0.1 eV lower (3% of a mean formation energy) in 6 of them, by at most 0.8 eV. The larger ones among them had had about 50 to 65 starts on PET-MAD, where later ones have 112."], "adsorption_energy_eV": {"reaction": "H2O(g) → H2O*", "rev-vdW-DF2": -0.68, "r²SCAN+rVV10": -0.79, "optB88-vdW": -0.69, "RPBE": -0.29, "range": "0.50 eV, 82% of their mean size (0.11 eV without RPBE)", "signs": "agree"}, "desorption": {"about": "Whole, by detailed balance with an ideal gas, assuming that every collision sticks with no barrier, on 15 sites a nm². It may react sooner. The adsorbate's atoms vibrate harmonically on a rigid slab, with imaginary modes and those under 50 cm⁻¹ raised to that, which understates the entropy of what is loosely bound.", "°C": [200, 300, 400], "rev-vdW-DF2_zero_point_change_on_adsorbing_eV": 0.07, "free_energy_of_adsorption_at_10_Pa_eV": {"rev-vdW-DF2": [0.38, 0.59, 0.8], "r²SCAN+rVV10": [0.27, 0.48, 0.69], "optB88-vdW": [0.38, 0.59, 0.79], "RPBE": [0.78, 0.98, 1.19]}, "log10_rate_constant_per_s": {"rev-vdW-DF2": [8.4, 9.4, 10.2], "r²SCAN+rVV10": [7.2, 8.5, 9.3], "optB88-vdW": [8.3, 9.4, 10.1], "RPBE": [12.5, 12.9, 13.1], "range": [5.3, 4.4, 3.8], "range_without_RPBE": [1.2, 0.9, 0.9]}}, "in_rev-vdW-DF2": {"bonded": "O to 1 Mo", "bonds_to_the_slab_Å": {"O1–Mo(s)": [2.3]}, "own_bonds_Å": {"O1–H2": 0.98, "O1–H3": 0.98}, "bader_charge_e": -0.02, "bader_charges_e": {"O1": -1.15, "H2": 0.57, "H3": 0.57}, "work_function_eV": {"clean": 4.84, "with_it": 4.37}, "d_band_centre_of_the_bonded_atoms_when_clean_eV": -0.21, "largest_move_of_a_slab_atom_Å": 0.1, "wavenumbers_cm-1": "79 86 135 259 418 512 1520 3511 3614", "poses_and_their_eV_above_it_on_the_structures_mesh": [["O to 1 Mo", 0.0], ["O to 2 Mo", 0.05]], "structure_Å": "O1 0.00 0.00 2.40; H2 0.86 0.36 2.69; H3 -0.04 -0.93 2.70; Mo(s) 0.01 -0.01 0.10"}, "run_times": ["a search for a fragment's poses with the learned potential PET-MAD (67 atoms): 46 s on 16 vCPUs (AMD EPYC).", "relaxations with a learned potential, and not DFT (67 atoms): 10 s on one shared H100.", "rev-vdW-DF2 relaxation of a slab, 4 runs (64 to 67 atoms): 29 to 98 s each on 16 vCPUs (AMD EPYC).", "rev-vdW-DF2 single point on a slab, with a search for lower electronic states, 4 runs (64 to 67 atoms): 19 to 300 s each on 16 vCPUs (AMD EPYC).", "r²SCAN+rVV10 single point on a slab, with a search for lower electronic states, 2 runs (64 to 67 atoms): 91 to 123 s each on 16 vCPUs (AMD EPYC).", "optB88-vdW single point on a slab, with a search for lower electronic states, 2 runs (64 to 67 atoms): 37 to 45 s each on 16 vCPUs (AMD EPYC).", "RPBE single point on a slab, with a search for lower electronic states, 2 runs (64 to 67 atoms): 32 to 34 s each on 16 vCPUs (AMD EPYC).", "rev-vdW-DF2 force constants of an adsorbate by finite differences in the DFT code (67 atoms): 245 s on 16 vCPUs (AMD EPYC)."]}